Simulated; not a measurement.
{"formula": "Sc2V4Si3C3", "space_group": "C2/c", "property": "Bader charges", "method": {"name": "r²SCAN, with Bader's analysis of the density", "program": "our DFT code", "known_error": "In our tests on over 100 crystals, our DFT code's and VASP's mean charges of an element differed by 0.01 e in the median, and by about 0.3 e at most, in perchlorates, where our DFT code's match a calculation with all the electrons."}, "notes": ["A Bader charge is not an oxidation state: in a salt it's usually smaller, and in an alloy it also counts how the atoms share the space.", "Our own script averages the atoms' charges, and gives any maximum of the density on a bond between two like atoms of a non-metal or metalloid to those atoms.", "Electrons between the atoms, as in an electride, count as an atom's unless the density has a maximum there."], "values": {"mean_charges_e": {"Sc": 1.58, "V": 1.25, "Si": -0.93, "C": -1.79}, "mean_basin_volumes_Å3": {"Sc": 10.2, "V": 9.1, "Si": 18.8, "C": 11.6}}, "structure": {"cell": {"a": 8.998, "b": 5.182, "c": 13.071, "beta": 104.02}, "sites": [["Sc", "8f", 0.0395, 0.0802, 0.8856], ["V", "8f", 0.112, 0.4061, 0.0813], ["V", "8f", 0.2263, 0.422, 0.4186], ["Si", "4e", 0, 0.4303, 0.25], ["Si", "8f", 0.2418, 0.1544, 0.2516], ["C", "4c", 0.25, 0.25, 0], ["C", "8f", 0.0864, 0.2592, 0.4999]], "relaxed_in": "r²SCAN", "starting_structure": "a calculated one from the Open Quantum Materials Database"}, "ground_state": {"method": "r²SCAN", "program": "our DFT code", "energy_above_hull_meV_per_atom": 30, "magnetic_order": "none"}, "run_times": {"this_property": ["Our DFT code, r²SCAN single point with Bader charges (24 atoms, 300 k-points): 20 s on 16 vCPUs (AMD EPYC)."]}}